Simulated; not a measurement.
{"formula": "K3V5S10", "space_group": "P1", "property": "magnetic ground state among collinear orders", "method": {"name": "r²SCAN", "program": "dft", "known_error": "On insulators without a U in our tests, it told rightly whether a magnet has a net moment or is an antiferromagnet in 124 of 135, missed measured ordered moments by 0.4 μB on average, and gave an order to 9 of 22 that really have none. Its competing phases and elements may have used any of our builds. Put on one zero, their energies agreed within 0.13 meV per atom in nine of ten, but about one magnetic run in fifty ended in another state."}, "notes": ["The moments are spins alone, and a site's is that within a sphere whose radius is about 0.4 of its atom's shortest bond.", "A label such as V1 counts that element's sites, in the structure's order."], "caution": "Some of these results are doubtful; see the notes after them.", "structure": {"cell": {"a": 6.03, "b": 8.589, "c": 9.075, "alpha": 62.66, "beta": 70.16, "gamma": 76.33}, "sites": [["K", "1a", 0, 0, 0], ["K", "1a", 0.18, 0.9838, 0.3769], ["K", "1a", 0.6286, 0.9841, 0.7542], ["V", "1a", 0.132, 0.4894, 0.182], ["V", "1a", 0.3185, 0.4872, 0.7523], ["V", "1a", 0.5048, 0.4868, 0.3736], ["V", "1a", 0.6863, 0.4869, -0.009], ["V", "1a", 0.8801, 0.4815, 0.5626], ["S", "1a", 0.0677, 0.3253, 0.0418], ["S", "1a", 0.1486, 0.6713, 0.3022], ["S", "1a", 0.2453, 0.3066, 0.6428], ["S", "1a", 0.3469, 0.6668, 0.8967], ["S", "1a", 0.4699, 0.295, 0.2549], ["S", "1a", 0.5493, 0.6775, 0.4901], ["S", "1a", 0.6492, 0.3062, 0.8484], ["S", "1a", 0.7592, 0.6654, 0.1013], ["S", "1a", 0.863, 0.3012, 0.4418], ["S", "1a", 0.94, 0.6479, 0.7031]], "relaxed_in": "r²SCAN", "starting_structure": "a calculated one from the Alexandria database"}, "values": {"magnetic_order": "ferromagnetic", "kind_of_order_is_decided_in_this_method": false, "net_moment_μB_per_formula_unit": 8.0, "magnetisation_T": 0.24, "site_moments_μB": {"V1": 1.44, "V2": 1.46, "V3": 1.65, "V4": 1.45, "V5": 1.42, "S1": -0.08, "S2": -0.09, "S3": -0.08, "S4": -0.07, "S5": -0.1, "S6": -0.1, "S7": -0.06, "S8": -0.08, "S9": -0.09, "S10": -0.08}, "list_of_orders": [{"order": "parallel spins", "energy_meV_per_magnetic_atom": 0}, {"order": "spins opposed in none of the V1–V4 pairs at 3.20 Å, none of the V2–V5 pairs at 3.24 Å, none of the V2–V4 pairs at 3.59 Å and all of the V1–V2 pairs at 7.78 Å", "energy_meV_per_magnetic_atom": 0.2}, {"order": "spins opposed in none of the V1–V4 pairs at 3.20 Å, none of the V2–V5 pairs at 3.24 Å, all of the V2–V4 pairs at 3.59 Å and all of the V1–V2 pairs at 7.78 Å", "energy_meV_per_magnetic_atom": 16.1}, {"order": "spins opposed in all of the V1–V4 pairs at 3.20 Å, none of the V2–V5 pairs at 3.24 Å, none of the V2–V4 pairs at 3.59 Å and all of the V1–V2 pairs at 7.78 Å", "energy_meV_per_magnetic_atom": 53}]}, "ground_state": {"method": "r²SCAN", "program": "dft", "energy_above_hull_meV_per_atom": 19}, "notes_on_the_results": {"notes": ["By their coarse meshes of k-points, the list's energies can be several meV off.", "The magnetic order is undecided, since the lowest states are too close to rank with confidence. One of them has opposed spins and no net moment, and the values are for another.", "This is the lowest state found from 42 collinear starts. The list's distances and energies, per V, are from rougher runs with fewer k-points, on the structure relaxed from parallel spins. With the full k-points, and relaxed only where that promised a gain, the best other state lies 0.2 meV per V higher. The list leaves out further states, from +16.1 up.", "Calculated moments can open a gap as narrow as this crystal's in one that is really a metal, as r²SCAN's do in TaSe₂, though a real gap may also be wider."]}}